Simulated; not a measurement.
{"formula": "YFe4Si2", "space_group": "Pnnm", "property": "pair of antisites", "of": {"defect": "Fe and Si on each other's sites", "charge": 0}, "method": {"name": "r²SCAN supercell, relaxed in a fixed cell", "program": "dft", "known_error": "It wasn't checked against measurement; in our tests larger cells changed it by up to 0.52 eV, and may change it by more where the two atoms aren't neighbours or leave their sites."}, "notes": ["Two nearby atoms of unlike elements, from among Fe, Si and Y, were exchanged in a ferromagnetic supercell of 56 atoms that repeats every 10.0 Å, and all atoms were relaxed in the fixed cell.", "An element's sites are numbered in the order in which the structure lists them.", "The remaining notes are on the crystal's structure and ground state.", "r²SCAN puts the magnetic metals Cr, Fe and Co too low in energy beside many of their compounds, so one that has been made can seem unstable, most of all where that element is among its competing phases.", "r²SCAN can give a metal moments that are too large, or that the real one lacks, and can choose the wrong order."], "structure": {"cell": {"a": 6.528, "b": 7.627, "c": 4.002}, "sites": [["Y", "2a", 0, 0, 0], ["Fe", "4g", 0.1472, 0.3772, 0], ["Fe", "4g", 0.4434, 0.1518, 0], ["Si", "4g", 0.2451, 0.6845, 0]], "relaxed_in": "r²SCAN", "starting_structure": "a calculated one from the Materials Project"}, "values": {"energy_to_exchange_two_nearby_atoms_eV": 1.59}, "ground_state": {"method": "r²SCAN", "program": "dft", "energy_above_hull_meV_per_atom": 31, "magnetic_order": "ferromagnetic", "kind_of_order_is_decided_in_this_method": false}, "notes_on_the_results": {"notes": ["The cheapest pair that stays exchanged is Fe1–Si (2.58 Å), whose exchange takes 1.59 eV.", "The mean distance to the atoms that were nearest to each site goes from 2.54 to 2.57 Å with Si on Fe1's site (5 Fe and 3 Si, which end at 2.43 to 2.73 Å) and from 2.47 to 2.48 Å with Fe on Si's site (1 Si and 6 Fe, which end at 2.36 to 2.68 Å).", "The exchanged atoms' moments: Fe +2.7 μB, against +2.6 on its own site. Each is counted in a sphere whose size follows the atom's shortest bond, so part of a change can come from that.", "A learned potential (PET-OMat) gave DFT its first guesses, and found no other low minimum by pushing the atoms around this pair, leaving aside any in which it goes back. Also relaxed: Fe2–Si (2.36 Å), 0.10 eV higher; Fe2–Si (2.39 Å), 0.13 eV higher; Fe1–Si (2.60 Å), 0.17 eV higher; Fe1–Si (2.43 Å), 0.26 eV higher. Part of that comparison is only on the relaxation's coarser k-points. Si–Y (2.89 Å) doesn't count, since on relaxing one of the two atoms goes back to its own site. Further pairs were relaxed only with that potential, which puts Fe1–Y (3.19 Å), Fe1–Y (3.03 Å), Si–Y (2.96 Å) and 2 more higher, though it can misrank them.", "The remaining notes are on the crystal's structure and ground state.", "The crystal's relaxation began in space group P4_2/mnm with 14 atoms in the primitive cell, and didn't keep that symmetry."]}, "run_times": {"this_property": ["The learned potential PET-OMat, relaxations of a supercell with an antisite pair (56 atoms, 11 defect positions): 36 s on 16 vCPUs (Intel Xeon).", "r²SCAN relaxation in a fixed cell, 7 runs (56 atoms, 3×3×3 k-mesh, spin-polarised): from 61 s (5 steps) to 6.2 min (14 steps) on 16 vCPUs, summing to 25 min.", "r²SCAN single point, 9 runs (spin-polarised): from 21 s (14 atoms, 864 k-points) to 16 min (56 atoms, 6×6×6 k-mesh) on 16 vCPUs, summing to 32 min.", "r²SCAN single point (14 atoms, 108 k-points, spin-polarised): 35 s on 4 vCPUs (AMD EPYC).", "Together these used 15 vCPU-hours.", "Its runs, timed or not, include those on the perfect crystal."]}}